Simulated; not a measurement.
{"formula": "Zr6Os7Al16", "space_group": "Fm-3m", "property": "relaxed structure and formation energy", "method": {"name": "r²SCAN", "program": "dft", "known_error": "On alloys and other crystals with few anions or none in our tests, it missed measured formation enthalpies by 0.05 eV per atom and volumes by 1.5% on average. Its competing phases and elements may have used any of our builds. Put on one zero, their energies agreed within 0.13 meV per atom in nine of ten, but about one magnetic run in fifty ended in another state."}, "notes": ["A learned potential took the relaxation's first steps, and DFT finished it. No distortion of lower symmetry was looked for, except any that an order of spins or orbitals brings, so the crystal may be unstable against one.", "The values with spin–orbit coupling rest on a further run, with no atom moved. All the others leave it out.", "The hull is built from a list of measured and predicted phases of these elements, in the same method. Most of those were relaxed by a learned potential and then loosely by DFT, which in a few left the potential's cell as it was.", "In our tests the cohesive energies of 22 transition metals missed by 0.4 eV per atom on average, and a compound carries its elements' errors in proportion.", "The states at the Fermi level are averaged over about 0.1 eV.", "A label such as Os1 counts that element's sites, in the structure's order.", "The formation energy is relative to ω-Zr (lower in r²SCAN than its usual form), hcp Os and fcc Al.", "Our list of phases has no other structure of this formula, so none was compared."], "values": {"formation_energy_eV_per_atom": -0.64, "energy_above_hull_meV_per_atom": 17, "cohesive_energy_eV_per_atom": 5.76, "band_gap_eV": 0.0, "states_at_fermi_level_per_eV_per_atom": 0.55, "unenhanced_sommerfeld_coefficient_mJ_per_K2_per_mol_of_atoms": 1.29, "density_g_per_cm3": 8.21, "volume_Å3_per_atom": 16.12, "magnetic_order": "none", "formation_energy_with_spin_orbit_eV_per_atom": -0.639, "band_gap_with_spin_orbit_eV": 0.0, "states_at_fermi_level_with_spin_orbit_per_eV_per_atom": 0.51, "dimensions_of_bonding": 3, "is_polar": false, "nearest_neighbours_Å": {"Os–Al": 2.52, "Zr–Al": 2.92}, "neighbours": {"Zr": "8 Al (4 at 2.92 and 4 at 2.97 Å), 4 Os at 3.12 Å and 4 Zr at 3.64 Å [1 more Os at 3.59 Å]", "Os1": "8 Al at 2.56 Å [cube]", "Os2": "8 Al (4 at 2.52 and 4 at 2.71 Å) and 4 Zr at 3.12 Å [icosahedron]", "Al1": "4 Os (1 at 2.56 and 3 at 2.71 Å), 6 Al (3 at 2.77 and 3 at 2.95 Å) and 3 Zr at 2.97 Å", "Al2": "3 Os at 2.52 Å, 6 Al (3 at 2.77 and 3 at 2.98 Å) and 3 Zr at 2.92 Å [icosahedron]"}, "lowest_mixture_of_other_formulas": [{"formula": "Zr2OsAl3", "space_group": "P6_3/mmc", "share_of_atoms": 0.579, "formation_energy_eV_per_atom": -0.676, "structure_is_from": "OQMD"}, {"formula": "OsAl2", "space_group": "I4/mmm", "share_of_atoms": 0.393, "formation_energy_eV_per_atom": -0.632, "structure_is_from": "the Materials Project"}, {"formula": "ZrOs", "space_group": "Pm-3m", "share_of_atoms": 0.028, "formation_energy_eV_per_atom": -0.625, "structure_is_from": "the Materials Project"}], "energy_above_that_mixture_meV_per_atom": 17}, "structure": {"cell": {"a": 12.321}, "sites": [["Zr", "24e", 0.291, 0, 0], ["Os", "4a", 0, 0, 0], ["Os", "24d", 0, 0.25, 0.25], ["Al", "32f", 0.1199, 0.1199, 0.1199], ["Al", "32f", 0.3356, 0.3356, 0.3356]], "relaxed_in": "r²SCAN", "before_relaxation": {"source": "a calculated one from the Open Quantum Materials Database", "space_group": "Fm-3m", "cell": {"a": 12.385}, "sites": [["Zr", "24e", 0.2921, 0, 0], ["Os", "4a", 0, 0, 0], ["Os", "24d", 0, 0.25, 0.25], ["Al", "32f", 0.1199, 0.1199, 0.1199], ["Al", "32f", 0.3366, 0.3366, 0.3366]]}}, "notes_on_the_results": {"notes": ["The relaxed crystal is itself among the listed phases, one from OQMD.", "No lower state came from starting with parallel or opposed spins. The first, coarse run had moments, which died in the relaxation."]}, "run_times": {"relaxation_and_ground_state": ["The learned potential PET-MAD, first guess at the structure, which DFT may not use (29 atoms): 16 s on 4 vCPUs (Intel Xeon).", "r²SCAN single point, 5 runs (29 atoms): from 11 s (4×4×4 k-mesh, light settings) to 27 s (3×3×3 k-mesh, spin-polarised) on 4 vCPUs (AMD EPYC), summing to 1.9 min.", "r²SCAN single point, 6 runs: from 11 s (29 atoms, 6×6×6 k-mesh) to 38 s (58 atoms, 32 k-points, spin-polarised, light settings) on 16 vCPUs (AMD EPYC), summing to 2.5 min.", "r²SCAN relaxation, 2 runs (29 atoms, 5×5×5 k-mesh, spin-polarised, 4 steps): 21 to 23 s each on 16 vCPUs (AMD EPYC).", "r²SCAN single point with band energies (29 atoms, 5×5×5 k-mesh, bands at 32 k-points): 17 s on 16 vCPUs (AMD EPYC).", "r²SCAN single point with density of states (29 atoms, 4×4×4 k-mesh, 8×8×8 k-mesh for the density of states): 17 s on 16 vCPUs (AMD EPYC).", "r²SCAN+SOC single point with density of states (29 atoms, 4×4×4 k-mesh, 8×8×8 k-mesh for the density of states): 28 s on 16 vCPUs (AMD EPYC).", "Together these used 77 vCPU-minutes."]}}